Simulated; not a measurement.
{"formula": "C26H28N6", "space_group": "P-1", "property": "orbital make-up of the electronic states", "method": {"name": "r²SCAN+rVV10, with Löwdin's projections of the states", "program": "our DFT code", "known_error": "In our tests on 61 crystals, our DFT code and VASP agreed within 0.05 eV on a centre and 1 point on a share nine times in ten, but another choice of orbitals often changes a share by 10 to 60% of itself, and typically moves a centre by 0.1 eV, or by 0.3 for an early metal's d and 0.7 for a metal's p."}, "notes": ["Our DFT code projects the states on free atoms' orbitals, made orthogonal by Löwdin's method, and our own script averages over energy, so counts and shares are approximate.", "A shell's centre is the mean energy of the middle 80% of its filled states, over all its element's atoms, and its marks are the means around their 10% and 90% points. Its count includes its share of the bonds, so a formally empty shell has one too.", "What a shell has below the lowest energy that is counted, as in the 2s bands of N, O and F, is left out, so its count can be short.", "Energies are from the valence-band top, and states are counted down to −12 eV. A shell may have gaps between its marks, so its centre is a mean and needn't be a level. Weight in a distant band can pull a mark far out, and the centre too.", "The shares of the highest filled and the lowest empty state are means over any states that are degenerate with them. Those within 0.3 eV can differ, since a flatter band nearby can outweigh that state.", "The rest of the states lies in shells that aren't named, such as most elements' outer s, or in no orbital, as between the atoms.", "The remaining notes are on the crystal's structure and ground state.", "In a crystal of molecules, the gap in r²SCAN+rVV10 was typically 35 to 45% narrower than by G₀W₀ in our tests."], "structure": {"cell": {"a": 6.16, "b": 9.419, "c": 10.238, "alpha": 77.93, "beta": 90.59, "gamma": 73.23}, "sites": [["C", "2i", 0.0222, 0.0729, 0.1411], ["C", "2i", 0.0195, 0.7458, 0.4174], ["C", "2i", 0.0528, 0.0556, 0.7796], ["C", "2i", 0.0691, 0.9918, 0.5646], ["C", "2i", 0.0788, 0.6886, 0.9963], ["C", "2i", 0.146, 0.3052, 0.9847], ["C", "2i", 0.1782, 0.6211, 0.363], ["C", "2i", 0.2342, 0.3975, 0.2944], ["C", "2i", 0.2527, 0.0578, 0.1288], ["C", "2i", 0.3159, 0.1755, 0.0491], ["C", "2i", 0.404, 0.617, 0.3457], ["C", "2i", 0.4607, 0.3844, 0.2734], ["C", "2i", 0.4526, 0.5029, 0.6996], ["H", "2i", -0.0052, 0.153, 0.8262], ["H", "2i", 0.06, 0.7204, 0.5255], ["H", "2i", 0.0898, 0.8796, 0.6288], ["H", "2i", 0.1557, 0.2591, 0.5972], ["H", "2i", 0.1601, 0.3117, 0.2741], ["H", "2i", 0.1864, 0.3994, 0.9201], ["H", "2i", 0.2164, 0.5895, 0.0454], ["H", "2i", 0.2419, -0.0029, 0.5414], ["H", "2i", 0.2403, 0.0219, 0.7866], ["H", "2i", 0.2752, 0.5082, 0.71], ["H", "2i", 0.3782, 0.9539, 0.181], ["H", "2i", 0.494, 0.1677, 0.0385], ["H", "2i", 0.4645, 0.7064, 0.3699], ["H", "2i", 0.4353, 0.7097, 0.7653], ["N", "2i", 0.0416, 0.8958, 0.3594], ["N", "2i", 0.0943, 0.5128, 0.3374], ["N", "2i", 0.1412, 0.8018, 0.9199]], "relaxed_in": "r²SCAN+rVV10", "starting_structure": "a measured one from the Crystallography Open Database"}, "values": {"filled_shells": {"C 2p": {"electrons_per_atom": 2.8, "centre_eV": -5.03, "lower_mark_eV": -9.4, "upper_mark_eV": -1.4}, "H 1s": {"electrons_per_atom": 0.7, "centre_eV": -5.61, "lower_mark_eV": -9.7, "upper_mark_eV": -2.3}, "N 2p": {"electrons_per_atom": 3.5, "centre_eV": -3.56, "lower_mark_eV": -9.0, "upper_mark_eV": -0.3}}, "shares_within_0.3_eV_of_the_valence_band_top_percent": {"N 2p": 62, "H 1s": 19, "C 2p": 11, "the rest": 8}, "shares_within_0.3_eV_of_the_conduction_band_bottom_percent": {"C 2p": 71, "N 2p": 21, "H 1s": 2, "the rest": 7}, "shares_of_the_highest_filled_state_percent": {"N 2p": 63, "H 1s": 18, "C 2p": 12, "the rest": 7}, "shares_of_the_lowest_empty_state_percent": {"C 2p": 69, "N 2p": 23, "H 1s": 1, "the rest": 6}}, "ground_state": {"method": "r²SCAN+rVV10", "program": "our DFT code", "energy_above_hull_meV_per_atom": 194, "magnetic_order": "none"}, "notes_on_the_results": {"notes": ["The remaining notes are on the crystal's structure and ground state.", "Its volume ends 7% smaller than in the measured structure from which it began. The calculation leaves out thermal and zero-point expansion."]}, "run_times": {"this_property": ["Our DFT code, r²SCAN+rVV10 single point with density of states (60 atoms, 45 k-points, 420-point k-mesh for the density of states): 80 s on 16 vCPUs (AMD EPYC)."]}}